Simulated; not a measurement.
{"formula": "Y8SnAs3Te4", "space_group": "R-3m", "property": "plasma frequency and Fermi velocity", "method": {"name": "r²SCAN+rVV10", "program": "The DFT code and BoltzTraP2 26.3.1", "known_error": "In our tests on 28 metals, its plasma frequencies missed the measured ones by 13% in the median and were mostly too high, most of all in the magnets Fe and FeSn, at 1.7 and 2.6 times the measured."}, "notes": ["BoltzTraP2 interpolated the bands from 146 irreducible k-points. The sums over the Fermi surface are at 300 K, without spin–orbit coupling. The plasma frequency is Drude's, unscreened. All electrons are taken to have one mean free path λ, which isn't calculated. Correlations that make electrons heavier are left out."], "values": {"plasma_frequency_eV": 3.68, "rms_fermi_velocity_1e5_m_per_s": 6.33, "resistivity_times_mean_free_path_1e-16_ohm_m2": 24.1, "lowest_plasma_frequency_eV": 3.13, "highest_plasma_frequency_eV": 3.92, "resistivity_times_mean_free_path_along_best_axis_1e-16_ohm_m2": 21.5, "resistivity_times_mean_free_path_along_worst_axis_1e-16_ohm_m2": 31.7}, "structure": {"cell": {"a": 8.482, "c": 21.121}, "sites": [["Y", "6c", 0, 0, 0.2602], ["Y", "18h", 0.163, 0.837, 0.5917], ["Sn", "3a", 0, 0, 0], ["As", "9e", 0.5, 0, 0], ["Te", "3b", 0, 0, 0.5], ["Te", "9d", 0.5, 0, 0.5]], "relaxed_in": "r²SCAN+rVV10", "starting_structure": "a calculated one from the Alexandria database"}, "ground_state": {"method": "r²SCAN+rVV10", "program": "dft", "energy_above_hull_meV_per_atom": 18, "magnetic_order": "none"}, "notes_on_the_results": {"notes": ["The plasma frequency is 3.92 eV in the ab plane and 3.13 along c, with a root mean square of 3.68. On their own k-mesh, these sums have 0.35 states per eV and atom at the Fermi level.", "The resistivity times λ is 21.5 × 10⁻¹⁶ Ω m² in the ab plane and 31.7 along c, with a harmonic mean of 24.1."]}, "run_times": {"this_property": ["r²SCAN+rVV10 single point with band energies, 5 runs (16 atoms, 5×5×5 k-mesh): from 21 s (bands at 32 k-points) to 68 s (bands at 320 k-points) on 16 vCPUs, summing to 3.0 min.", "BoltzTraP2, band interpolation and Boltzmann transport, 3 runs (16 atoms, 6 bands): from 3 s (32 irreducible k-points) to 3 s (146 irreducible k-points) on 4 vCPUs (Intel Xeon), summing to 9 s.", "Together these used 49 vCPU-minutes."]}}